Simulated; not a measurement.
{"formula": "SnTa3Te6", "space_group": "P6_3/mcm", "property": "Mössbauer parameters", "of": {"nucleus": "119Sn"}, "method": {"name": "r²SCAN+rVV10", "program": "dft", "known_error": "In our tests its isomer shifts missed 27 measured ones by 0.12 mm/s on average, and its splittings were typically a quarter off, and too large for tin(II)."}, "notes": ["The parameters are for atoms at rest. Velocities are for the γ ray of 23.87 keV. The splitting has the sign of eQVzz, for the excited level's tabulated quadrupole moment Q of −132 mb (Stone, IAEA, INDC(NDS)-0833, 2021).", "The isomer shift is against CaSnO₃ or SnO₂, from the density at the nucleus by a straight line that is fitted to the measured shifts of 27 sites. How well it ranks similar crystals hasn't been tested.", "Spin–orbit coupling is left out, which can move the gradients at and beside Sn, Ta and Te. In our tests it moved some heavy elements' by next to nothing, and Bi's in Bi₂Se₃ by over half."], "values": {"sites": {"Sn": {"isomer_shift_mm_per_s": 3.59, "quadrupole_splitting_mm_per_s": -0.3, "Vzz_1e21_V_per_m2": 3.64, "asymmetry": 0, "Vzz_axis": "along c"}}}, "structure": {"cell": {"a": 6.443, "c": 15.98}, "sites": [["Sn", "2b", 0, 0, 0], ["Ta", "2a", 0, 0, 0.25], ["Ta", "4c", "1/3", "2/3", 0.25], ["Te", "12k", 0.3382, 0, 0.1382]], "relaxed_in": "r²SCAN+rVV10", "starting_structure": "a guess, made by putting other elements into another crystal's structure, and relaxing or resizing it with learned potentials"}, "ground_state": {"method": "r²SCAN+rVV10", "program": "dft", "energy_above_hull_meV_per_atom": 73, "magnetic_order": "none"}, "notes_on_the_results": {"notes": ["By Löwdin's projections, Sn's valence shell holds 1.87 s and 1.94 p electrons, of which the p orbital along the axis of Vzz holds 0.61 electrons, and the two across it 0.66 each on average. These counts move charge from anions to cations, so they compare only between sites with like neighbours, and to about 0.03 electron. In our tests an imbalance of under 0.2 electron followed the gradient poorly. In a few test crystals an s electron was worth about +3.6 mm/s of shift, and a p electron −0.4."]}, "run_times": {"this_property": ["r²SCAN+rVV10 single point with electric field gradients, 2 runs (20 atoms): 25 s (256 k-points) and 39 s (400 k-points) on 16 vCPUs (Intel Xeon).", "r²SCAN+rVV10 single point (20 atoms, 256 k-points): 35 s on 16 vCPUs (Intel Xeon).", "Together these used 26 vCPU-minutes."]}}